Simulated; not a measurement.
{"formula": "C10H14N2O5", "space_group": "P1", "property": "band gap", "method": {"name": "HSE06, without phonons or spin–orbit coupling, but for the values that name the coupling", "program": "dft", "known_error": "In our tests on crystals of molecules or rare-gas atoms, HSE06's gap was 2 to 4.6 eV narrower than our G₀W₀'s and 3.8 narrower than one measured band gap, though 0.3 above one edge of absorption."}, "notes": ["Coordinates of k are in the reciprocal axes of the conventional cell."], "values": {"band_gap_eV": 4.44, "gap_type": "direct", "valence_top_at": "zone-boundary point k = (0, 0.5, −0.5)", "conduction_bottom_at": "zone-boundary point k = (0, 0.5, −0.5)", "least_direct_gap_eV": 4.44, "band_gap_with_spin_orbit_eV": 4.44}, "structure": {"cell": {"a": 5.708, "b": 9.643, "c": 10.397, "alpha": 107, "beta": 100.12, "gamma": 99.74}, "sites": [["C", "1a", 0, 0, 0], ["C", "1a", 0.0013, 0.1338, 0.227], ["C", "1a", 0.0313, 0.9668, 0.7621], ["C", "1a", 0.0809, 0.474, 0.1052], ["C", "1a", 0.1872, 0.0897, 0.3198], ["C", "1a", 0.1998, 0.5959, 0.8623], ["C", "1a", 0.2131, 0.6376, 0.1838], ["C", "1a", 0.2303, 0.4197, 0.0002], ["C", "1a", 0.2731, 0.7494, 0.4364], ["C", "1a", 0.3502, 0.563, 0.98], ["C", "1a", 0.5052, 0.2349, 0.7224], ["C", "1a", 0.5263, 0.588, 0.3491], ["C", "1a", 0.5717, 0.6807, 0.5941], ["C", "1a", 0.6418, 0.5923, 0.476], ["C", "1a", 0.6799, 0.1379, 0.7352], ["C", "1a", 0.7535, 0.1071, 0.8531], ["C", "1a", 0.7537, 0.0215, 0.1693], ["C", "1a", 0.7787, 0.075, 0.6191], ["C", "1a", 0.7932, 0.9113, 0.041], ["C", "1a", 0.8351, 0.5099, 0.4991], ["H", "1a", 0.0713, 0.4078, 0.1737], ["H", "1a", 0.0873, 0.7111, 0.1951], ["H", "1a", 0.1115, 0.3414, 0.9025], ["H", "1a", 0.1165, 0.0824, 0.4093], ["H", "1a", 0.1527, 0.9468, 0.9904], ["H", "1a", 0.214, 0.9794, 0.2657], ["H", "1a", 0.2047, 0.5121, 0.7651], ["H", "1a", 0.2844, 0.7055, 0.8604], ["H", "1a", 0.3343, 0.8168, 0.6466], ["H", "1a", 0.3409, 0.2743, 0.0775], ["H", "1a", 0.3589, 0.1825, 0.6282], ["H", "1a", 0.4269, 0.2587, 0.8125], ["H", "1a", 0.5263, 0.1711, 0.425], ["H", "1a", 0.5323, 0.5588, 0.9616], ["H", "1a", 0.5201, 0.1448, 0.2097], ["H", "1a", 0.5665, 0.5226, 0.2548], ["H", "1a", 0.5996, 0.3415, 0.7178], ["H", "1a", 0.6265, 0.8686, 0.9586], ["H", "1a", 0.6827, 0.1471, 0.9441], ["H", "1a", 0.7059, 0.9681, 0.2437], ["H", "1a", 0.7725, 0.4216, 0.5399], ["H", "1a", 0.8492, 0.8164, 0.0627], ["H", "1a", 0.8845, 0.4591, 0.4024], ["H", "1a", 0.8681, 0.6263, 0.8117], ["H", "1a", 0.8953, 0.4674, 0.0519], ["H", "1a", 0.9985, 0.5849, 0.5747], ["H", "1a", 0.9816, 0.2451, 0.2817], ["H", "1a", 1.0093, 0.936, 0.5578], ["O", "1a", 0.0815, 0.143, 0.1051], ["O", "1a", 0.1082, 0.8151, 0.4217], ["O", "1a", 0.1912, 0.8972, 0.7737], ["O", "1a", 0.3841, 0.6791, 0.1111], ["O", "1a", 0.4114, 0.1998, 0.3609], ["O", "1a", 0.4191, 0.3561, 0.051], ["O", "1a", 0.5688, 0.0911, 0.1265], ["O", "1a", 0.6555, 0.694, 0.7162], ["O", "1a", 0.726, 0.0899, 0.5039], ["O", "1a", 0.9574, 0.5893, 0.8786], ["N", "1a", 0.346, 0.6621, 0.3273], ["N", "1a", 0.396, 0.757, 0.5646], ["N", "1a", 0.9261, 0.0264, 0.8685], ["N", "1a", 0.9445, 0.9901, 0.6408]], "relaxed_in": "r²SCAN+rVV10", "starting_structure": "a measured one from the Crystallography Open Database"}, "ground_state": {"method": "r²SCAN+rVV10", "program": "dft", "energy_above_hull_meV_per_atom": 185, "band_gap_eV": 3.55, "magnetic_order": "none"}, "notes_on_the_results": {"notes": ["The valence bands are as high at Γ, to within 0.01 eV.", "Spin–orbit coupling doesn't change the gap in r²SCAN on this structure, and so is taken not to change HSE06's.", "The remaining notes are on the crystal's structure and ground state.", "Its volume ends 6% smaller than in the measured structure from which it began. The calculation leaves out thermal and zero-point expansion."]}, "run_times": {"this_property": ["HSE06 single point with band energies (62 atoms, 12 k-points, bands at 4 k-points): 27 s on 16 vCPUs (AMD EPYC).", "r²SCAN single point, 2 runs (62 atoms): 9 s (24 k-points) and 22 s (84 k-points) on 16 vCPUs (AMD EPYC).", "r²SCAN single point with band energies, 2 runs (62 atoms, 24 k-points): 16 s (bands at 16 k-points) and 44 s (bands at 82 k-points) on 16 vCPUs (AMD EPYC).", "r²SCAN+SOC single point with band energies (62 atoms, 24 k-points, with a search for the band edges over many further k-points): 1.9 min on 16 vCPUs (AMD EPYC).", "Together these used 63 vCPU-minutes.", "Of these, the runs added for a study of the band edges with spin–orbit coupling (methods run: r²SCAN, r²SCAN+SOC) used 55 vCPU-minutes.", "A calculation may also rest on runs that weren't added for it."]}}